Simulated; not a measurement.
{"formula": "LaAgOTe", "space_group": "P4/nmm", "property": "quasiparticle band gap", "method": {"name": "G₀W₀ from r²SCAN, without phonons or spin–orbit coupling, but for the values that name the coupling", "program": "dft", "known_error": "In our tests on 16 compounds of silver, whose filled d levels lie near the valence top, G₀W₀ from r²SCAN was 0.2 eV narrower than the measured gap on average."}, "notes": ["For the gap with spin–orbit coupling, each band edge is moved as the coupling moves it in r²SCAN.", "The DFT code gives the quasiparticle levels, and our own scripts extrapolate them in plane waves and k-points and interpolate them onto a denser mesh of k-points."], "values": {"band_gap_eV": 2.63, "gap_type": "direct", "valence_top_at": "Γ", "conduction_bottom_at": "Γ", "least_direct_gap_eV": 2.63, "numerical_error_eV": 0.06, "quasiparticle_weight_at_valence_top": 0.79, "quasiparticle_weight_at_conduction_bottom": 0.8, "gap_between_the_same_states_in_r²SCAN_eV": 2.03, "gap_between_the_same_states_with_bare_exchange_eV": 8.3, "band_gap_with_spin_orbit_eV": 2.41, "least_direct_gap_with_spin_orbit_eV": 2.41}, "structure": {"origin_choice": 2, "cell": {"a": 4.236, "c": 9.983}, "sites": [["Ag", "2a", 0.75, 0.25, 0], ["La", "2c", 0.25, 0.25, 0.3838], ["O", "2b", 0.75, 0.25, 0.5], ["Te", "2c", 0.25, 0.25, 0.802]], "relaxed_in": "r²SCAN", "starting_structure": "a calculated one, made by putting other elements into a structure from the Materials Project or the Crystallography Open Database and relaxing it with the learned potential PET-OMat"}, "ground_state": {"method": "r²SCAN", "program": "dft", "energy_above_hull_meV_per_atom": 0, "band_gap_eV": 2.02, "band_gap_with_spin_orbit_eV": 1.79, "magnetic_order": "none"}, "notes_on_the_results": {"notes": ["On 36 k-points, with the screening and the empty bands cut off at 100 eV, G₀W₀'s gap is an unconverged 2.51 eV. Extrapolating the mesh, from 16 and 36 points, changes that by −0.01 eV. Extrapolating the basis, by runs with harder PAW files and cutoffs of up to 260 eV on a coarser mesh, and by a remainder that is fitted to higher cutoffs in small cells, changes it by +0.13 eV. The numerical error is about ±0.06 eV, mostly from the basis."]}, "run_times": {"this_property": ["G₀W₀@r²SCAN quasiparticle energies with their ground state, 6 runs (8 atoms): from 16 s (4 k-points, 459 bands, 100 eV screening cutoff) to 1.9 min (4 k-points, 1,758 bands, 260 eV screening cutoff) on 4 vCPUs (Intel Xeon), summing to 5.0 min.", "r²SCAN single point with band energies, 2 runs (8 atoms, 64 k-points): 5 s (bands at 2 k-points) and 12 s (bands at 10 k-points) on 4 vCPUs (Intel Xeon).", "r²SCAN+SOC single point with band energies (8 atoms, 64 k-points, with a search for the band edges over many further k-points): 8 s on 16 vCPUs (AMD EPYC).", "Together these used 23 vCPU-minutes."]}}